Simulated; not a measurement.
{"material": "amorphous Hf₅₂Al₄₈ oxide", "family": "amorphous high-κ oxides", "design": {"base": "Hf", "second": "Al", "second_percent": 48, "third": null, "third_percent": 0, "fourth": null, "fourth_percent": 0, "nitrogen": 0}, "nominal_atomic_percent": {"Al": 17.39, "Hf": 18.84, "O": 63.77}, "method": "The learned potential PET-MAD-S 1.6 cooled 6 melts of about 101 atoms (starting temperature 4100 to 4400 K) at 90 to 97 K/ps, with its pressure corrected to DFT's, to 45% of their starting temperature, and then to 300 K in a few ps. r²SCAN+rVV10 then relaxed each glass's atoms and volume at 0 K. Springs kept the hot anions from pairing. So fast a quench leaves more disorder than a real glass has, and the composition may really crystallise or unmix. VASP then calculated the cells in r²SCAN+rVV10 at one k-point, without spin. A learned potential proposes how the ions follow a strain or a field, and directions in which it slides are pinned. That can leave one cell's modulus a fifth too high. The moduli are Voigt's averages, an upper bound. Neighbours are counted within 1.32 times the cation's usual distance to its three nearest anions, and their means are over the cations. The mean bond length averages each kind of bond's median. The formation energy is from the elements' crystals and molecules, with no correction. The electrons' responses are plain r²SCAN's. The spectrum is of independent electrons on a finer mesh, with the empty bands raised by HSE06's shift. Tauc's line is fitted where α is 30,000 to 200,000 per cm, and no gap is given where it ends well below the cells' lowest transitions. The index is at 633 nm, from ε∞ in a finite field, with that spectrum's dispersion.", "check_against_measurements": {"summary": "Against measurements on dense films and bulk glasses of oxides and oxynitrides, this method's mean error, and its root-mean-square error in a change, were: density 1% low and 5% (45 cases); Young's modulus 18% low and 21% (29 cases); index 1% high and 3% (34 cases); dielectric constant κ 3% low and 37% (76 cases); Tauc gap 13% low and 23% (31 cases, and 1 with no value). Over amorphous materials of all sorts, they were 1% high and 2% for 50 bond lengths, and 1% high and 13% for 53 coordination numbers. No formation energy or thermal conductivity was compared.", "properties": {"density": {"bar": "met", "least_change_taken_as_resolved": "12%"}, "Young's modulus": {"bar": "missed, with an error in a change of 21% (23% among films), against a bar of 11% and 64% for predicting no change", "least_change_taken_as_resolved": "26%"}, "refractive index": {"bar": "missed, with an error in a change of 4.1% among films, against a bar of 3.5% and 19% for predicting no change", "least_change_taken_as_resolved": "7%"}, "dielectric constant κ": {"bar": "missed, with an error in a change of 37% (45% among films), against a bar of 15% and 90% for predicting no change", "least_change_taken_as_resolved": "57%"}, "Tauc gap": {"bar": "missed, with an error in a change of 23%, against a bar of 9% and 39% for predicting no change", "least_change_taken_as_resolved": "26%"}, "mean bond length": {"bar": "missed, with an error in a change of 2.7% among films, against a bar of 2% and 22% for predicting no change", "least_change_taken_as_resolved": "4%"}, "mean coordination number": {"bar": "missed, with an error in a change of 13% (15% among films), against a bar of 10% and 69% for predicting no change", "least_change_taken_as_resolved": "17%"}}}, "density_g_per_cm3": {"mean": 7.002, "standard_error": 0.092, "cells": 6}, "youngs_modulus_gpa": {"mean": 158.38, "standard_error": 6.921, "cells": 6}, "refractive_index": {"mean": 1.926, "standard_error": 0.016, "cells": 4}, "static_dielectric_constant": {"mean": 14.849, "standard_error": 1.149, "cells": 4}, "tauc_gap_ev": {"mean": 5.873, "standard_error": 0.067, "cells": 4}, "mean_coordination": {"mean": 5.614, "standard_error": 0.077, "cells": 6}, "mean_bond_length_angstrom": {"mean": 1.989, "standard_error": 0.005, "cells": 6}, "formation_energy_ev_per_atom": {"mean": -3.506, "standard_error": 0.006, "cells": 6}, "neighbours": {"Al": {"O": {"number": 4.708, "median_distance_angstrom": 1.815}}, "Hf": {"O": {"number": 6.456, "median_distance_angstrom": 2.107}}, "O": {"Al": {"number": 1.289, "median_distance_angstrom": 1.815}, "Hf": {"number": 1.902, "median_distance_angstrom": 2.107}}}, "spectrum": {"note": "Near and below the gap it includes the defect states that so fast a quench leaves.", "photon_energy_ev": [4.9, 5.4, 5.9, 6.4, 6.9, 7.4, 7.9, 8.4, 8.9], "epsilon_2": [0.0, 0.003, 0.053, 0.336, 1.232, 2.425, 3.474, 3.992, 3.978]}, "notes_on_the_results": {"remarks": ["HSE06's highest filled and lowest empty levels at Γ, which may be a defect's, lie 6.08, 5.71, 5.36, 5.40 eV apart in the cells. It puts the six levels on each side of the gap 1.15 eV further apart, on average, than r²SCAN does.", "Tauc's line is fitted to the cells' mean r²SCAN spectrum of independent electrons, raised by that much, where α is 30,000 to 200,000 cm⁻¹. α first reaches 10,000 cm⁻¹ at 6.00 eV and 100,000 cm⁻¹ at 6.65 eV.", "The cells' own indices are 1.946, 1.886, 1.916, 1.956, and those cells' mean density is 6.972 g/cm³."]}, "run_times": ["melt and quench on the learned potential PET-MAD-S 1.6, 6 runs (97 to 102 atoms): 4,659 to 7,549 s each on 4 vCPUs (AMD EPYC, Intel Xeon).", "r²SCAN+rVV10 relaxation in VASP, 6 runs (97 to 102 atoms): 228 to 527 s each on 16 vCPUs (AMD EPYC, Intel Xeon).", "r²SCAN response to a field in VASP, 4 runs (97 to 102 atoms): 668 to 1,150 s each on 16 vCPUs (AMD EPYC, Intel Xeon).", "r²SCAN+rVV10 force constants in VASP, 4 runs (97 to 102 atoms): 472 to 874 s each on 16 vCPUs (AMD EPYC).", "r²SCAN+rVV10 elastic constants in VASP, 6 runs (97 to 102 atoms): 650 to 1,398 s each on 16 vCPUs (AMD EPYC, Intel Xeon).", "HSE06 levels in VASP, 4 runs (97 to 102 atoms): 147 to 230 s each on 16 vCPUs (AMD EPYC, Intel Xeon).", "r²SCAN optical spectrum in VASP, 4 runs (97 to 102 atoms): 400 to 492 s each on 16 vCPUs (AMD EPYC, Intel Xeon)."]}